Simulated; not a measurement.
{"formula": "TlCuPO4", "space_group": "C2/c", "property": "magnetic ground state among collinear orders", "method": {"name": "r²SCAN+U (U = 3 eV on Cu)", "program": "dft", "known_error": "It can choose the wrong order, or give one to a crystal that really has none, and on three antiferromagnets of divalent Cu in our tests, r²SCAN with a U made the strongest coupling 1.3 to 1.9 times the measured one. Its competing phases and elements may have used one too. Put on one zero, their energies agreed within 0.13 meV per atom in nine of ten, but about one magnetic run in fifty ended in another state."}, "notes": ["The moments are spins alone, and a site's is that within a sphere whose radius is about 0.4 of its atom's shortest bond.", "A label such as O1 counts that element's sites, in the structure's order.", "The values with spin–orbit coupling rest on a further run, with no atom moved and the spins started along c. All the others leave it out.", "In our tests on ten oxides and oxychlorides of divalent Cu, the gap in r²SCAN with a U missed measured ones by 0.4 eV on average, and was from 1.0 too narrow to 0.4 too wide.", "Where Cu is beyond divalent, the gap and the moments can be false: r²SCAN with a U gave both to LaCuO₃, whose films are paramagnetic metals (Wang et al., arXiv:2504.07369, 2025)."], "caution": "Some of these results are doubtful; see the notes after them.", "structure": {"cell": {"a": 6.736, "b": 6.96, "c": 17.918, "beta": 93.41}, "sites": [["Tl", "8f", 0.0078, 0.2054, 0.4381], ["Cu", "8f", 0.2484, 0.0771, 0.7494], ["P", "8f", 0.0317, 0.3275, 0.8539], ["O", "8f", 0.0913, 0.1429, 0.6603], ["O", "8f", 0.0919, 0.4875, 0.1618], ["O", "8f", 0.1258, 0.333, 0.9325], ["O", "8f", 0.1994, 0.3268, 0.7951]], "relaxed_in": "r²SCAN+U (U = 3 eV on Cu)", "starting_structure": "a calculated one from the Materials Project"}, "values": {"magnetic_order": "antiferromagnetic", "kind_of_order_is_decided_in_this_method": true, "net_moment_μB_per_formula_unit": 0.0, "site_moments_μB": {"Cu": [0.7, -0.7], "O1": [0.06, -0.06], "O2": [0.06, -0.06]}, "with_spin_orbit": {"sizes_of_spin_moments_μB": {"Cu": 0.7}}, "without_it_on_the_same_k_points": {"sizes_of_spin_moments_μB": {"Cu": 0.7}}, "list_of_orders": [{"order": "the ground state's order (spins opposed in all of the Cu–Cu pairs at 3.36 Å, all at 3.47 Å and none at 9.04 Å)", "energy_meV_per_magnetic_atom": -20}, {"order": "spins opposed in all of the Cu–Cu pairs at 3.36 Å, all at 3.47 Å and all at 9.04 Å", "energy_meV_per_magnetic_atom": -20}, {"order": "spins opposed in all of the Cu–Cu pairs at 3.36 Å, all at 3.47 Å and half at 9.04 Å", "energy_meV_per_magnetic_atom": -20}, {"order": "spins opposed in none of the Cu–Cu pairs at 3.36 Å, all at 3.47 Å and all at 9.04 Å", "energy_meV_per_magnetic_atom": -19.2}, {"order": "parallel spins", "energy_meV_per_magnetic_atom": 0}]}, "ground_state": {"method": "r²SCAN+U", "program": "dft", "energy_above_hull_meV_per_atom": 0}, "notes_on_the_results": {"notes": ["By their coarse meshes of k-points, the list's energies can be several meV off.", "Spins are opposed in all of the Cu–Cu pairs at 3.35 Å and in all at 3.39 Å.", "This is the lowest state found from 16 collinear starts. The list's distances and energies, per Cu, are from rougher runs with fewer k-points, on the structure relaxed from parallel spins. With the two compared states relaxed and with the full k-points, this state lies 21 meV per Cu below parallel spins. The list leaves out further states, from −19.2 up.", "The electrons with a U may settle in several states, and this is the lowest that a search found in this cell."]}}